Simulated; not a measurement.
{"material": "amorphous SiO₂/largely crystalline HfO₂ with an oxide layer of 50% Po and 50% Y, at 3.6×10¹⁴ cations/cm²", "family": "thinner and thicker dipole layers between amorphous silica and largely crystalline hafnia", "design": {"dopant": "Y", "codopant": "Po", "share": 50, "cations": 4}, "added_cations_1e14_per_cm2": {"Po": 1.81, "Y": 1.81}, "method": "Learned potentials made this structure. NEP89 quenched the two films, and PET-MAD relaxed them, and then, with every mass set to 25 u, melted the middle of the stack at 5000 K, held it at 3200 K for 4.5 ps, cooled it to 1400 K in 9 ps and then to 100 K, and relaxed it. r²SCAN at 500 eV (PAW, Γ point, dipole correction) then relaxed it for up to 12 steps, towards 0.12 eV/Å. Atoms tagged 0 stayed where the potentials put them, and those tagged 2 moved as one body. The undoped stacks' and crystalline oxides' values were calculated beforehand in the DFT code, with the same PAW files. A threshold shift is the vacuum step of a blank, which is the same stack with a layer of HfO₂, less this stack's. The blank's layer has as many cations as this one. What HSE06 adds to the blank is taken from a blank with eight. No cell was tested for whether bonds still join the silica to the hafnia.", "check_against_measurements": "At this dose the method failed its check. With La, Al and Y, mean shifts from the blank were 0.165 V off, where predicting no shift gives 0.166, though the three came out in the measured order. From the stack with no layer, which wasn't the check's zero, they were 0.05 V off. The measured values were interpolated or scaled from other doses, and the other elements and quantities are unchecked at this one. No measured shift was compared for Po. Measured with Y alone, in other stacks: −0.14 V for 0.1 nm of its oxide, and −0.22 V for 0.7 nm (Zheng et al., IEEE Transactions on Electron Devices, 2022).", "limits": "There is no silicon channel, gate metal or fixed charge, and the layer was put at the interface by hand. The potentials have no explicit long-range electrostatics. PET-MAD's energies favour large dipoles more than r²SCAN's do, so it probably exaggerates differences between layers. The slab's free faces can set its gap. The melt's height is fixed by an assumed volume for each oxide, which the added thickness mostly repeats.", "note": "This is one small glass. Its step scatters from glass to glass by 0.6 to 1.2 V, depending on the layer, so only the mean of many is a prediction. A state's shares are as the DFT code divides it among the atoms, and another division would give other shares.", "zero_of_the_shifts": "The blank only adds HfO₂ to HfO₂, which should shift nothing, yet its vacuum step lies 0.21 ± 0.05 V from that of the stack with no layer, for an unknown cause. So the zero of these shifts is unsure by about that much, and those from the blank were mostly more negative than the measured ones.", "threshold_shift_of_all_cells_V": {"mean": -0.517, "standard_error": 0.073, "cells": 127, "mean_from_the_stack_with_no_layer": -0.297}, "r2SCAN": {"vacuum_step_hafnia_less_silica_eV": -0.69, "slab_gap_eV": 3.081, "highest_filled_state_shares": {"Si": 0.0, "O": 0.95, "Hf": 0.05, "Po": 0.0, "Y": 0.0}, "lowest_empty_state_shares": {"Si": 0.01, "O": 0.49, "Hf": 0.06, "Po": 0.39, "Y": 0.05}, "threshold_shift_V": 0.024, "largest_force_left_eV_per_angstrom": 0.042, "dopants": {"Po": {"effective_coordination_number": 3.4, "oxygen_bond_angstrom": 2.059, "share_of_its_oxygens_on_Si": 0.14, "share_of_its_oxygens_on_Hf": 0.86}, "Y": {"effective_coordination_number": 4.81, "oxygen_bond_angstrom": 2.232, "share_of_its_oxygens_on_Si": 0.27, "share_of_its_oxygens_on_Hf": 0.73}}, "Si_O_Si_bridges": 42, "oxygens_on_one_Si": 12, "O_O_bonds": 0}, "structure_from_the_learned_potentials": {"cell_angstrom": [10.5, 10.5, 28.0], "elements": "Si O Si O O O O O O Si O O Si O O O Si O O O Si O O O Si O O O O O Si O Si Si Si Si Si Si O O O O O Si Si O O O Si O O Si O Si Si O O Si O Si O O O O Si O O O O O Si O O O O Hf O O O O Hf O O Hf O Hf Hf O O O O O Hf O Hf O Hf O Hf Hf Hf O Hf O Hf O Hf O Hf O O Hf O O Hf O Hf O O O O O O Hf Hf Hf Hf O O O O Hf O O O O O O O O O Hf O O O Po Y O O O Y O O O Po", "tags": "11010110011110111000000011111010111100011100100100101001100110111001000112222112122212121111211211121212221122211211221112111221122222221111221211111111111", "positions_angstrom": [[4.297, 0.87, 15.805], [5.655, 4.668, 15.306], [9.562, 9.841, 6.521], [6.222, 4.596, 10.038], [8.583, 8.67, 5.913], [0.031, 4.055, 11.818], [0.44, 1.491, 11.833], [3.155, 3.699, 8.076], [9.185, 4.072, 5.816], [5.256, 5.777, 10.537], [0.624, 5.685, 13.872], [9.916, 0.428, 14.099], [7.068, 8.263, 9.719], [2.905, 9.26, 7.809], [1.696, 9.517, 10.124], [6.019, 3.614, 12.566], [3.154, 9.507, 9.384], [1.441, 1.63, 7.512], [7.373, 2.01, 5.996], [2.531, 6.176, 7.526], [7.741, 3.559, 6.447], [5.068, 5.57, 7.806], [2.299, 7.861, 5.586], [6.284, 1.317, 8.267], [0.482, 0.281, 12.887], [1.298, 2.932, 9.806], [8.481, 8.01, 10.455], [4.618, 6.298, 11.992], [8.019, 3.01, 10.819], [8.574, 0.166, 7.538], [5.712, 0.628, 9.661], [7.752, 3.458, 8.103], [1.073, 8.466, 11.191], [7.732, 4.095, 9.64], [6.895, 2.437, 11.935], [9.961, 4.991, 12.979], [7.122, 0.737, 7.011], [2.515, 6.272, 5.909], [0.587, 4.054, 7.532], [5.718, 1.044, 16.606], [2.953, 0.87, 16.738], [3.758, 5.515, 9.916], [2.121, 0.061, 5.608], [1.067, 1.28, 5.943], [3.95, 7.797, 11.767], [4.037, 5.784, 5.432], [10.129, 0.573, 5.609], [0.064, 9.316, 12.146], [3.575, 5.255, 8.36], [0.416, 9.106, 7.033], [3.884, 8.298, 10.217], [7.108, 8.424, 6.612], [7.642, 6.684, 15.158], [5.492, 5.781, 6.246], [1.964, 9.177, 6.483], [4.111, 0.303, 9.511], [6.5, 9.734, 9.938], [1.657, 3.068, 8.248], [7.347, 8.009, 8.172], [1.157, 2.911, 11.431], [6.094, 7.097, 10.187], [6.373, 9.893, 6.453], [0.364, 7.166, 10.508], [2.509, 3.205, 12.196], [9.312, 6.645, 10.64], [0.985, 2.749, 5.234], [1.237, 5.369, 5.36], [8.777, 5.394, 9.75], [6.233, 7.219, 5.98], [6.572, 4.59, 5.92], [0.334, 4.105, 5.931], [9.154, 6.242, 12.238], [4.553, 8.821, 12.845], [2.361, 8.142, 20.946], [0.598, 3.208, 22.761], [4.11, 7.028, 21.232], [5.856, 5.622, 20.747], [9.407, 8.184, 17.694], [2.518, 6.706, 17.115], [7.614, 0.401, 22.698], [5.701, 8.003, 18.568], [4.106, 3.212, 22.759], [0.604, 0.399, 22.703], [4.104, 1.777, 21.234], [0.992, 9.579, 18.39], [0.61, 7.025, 21.239], [7.61, 4.6, 15.535], [7.602, 3.211, 22.757], [5.588, 7.381, 16.665], [3.977, 4.608, 17.82], [1.987, 0.032, 13.388], [6.988, 8.008, 13.038], [9.352, 4.361, 22.334], [9.214, 0.59, 17.019], [5.828, 0.703, 18.584], [2.348, 0.365, 20.749], [9.182, 9.991, 18.599], [0.657, 6.751, 19.091], [5.718, 8.238, 14.672], [2.352, 4.36, 22.334], [0.954, 7.971, 17.181], [5.854, 2.893, 20.939], [2.473, 5.44, 18.703], [4.102, 5.652, 22.7], [0.6, 1.775, 21.232], [4.116, 8.46, 22.761], [9.231, 6.266, 18.441], [1.271, 8.63, 15.378], [5.855, 4.362, 22.328], [7.61, 8.461, 22.758], [5.86, 8.145, 20.937], [4.246, 5.779, 16.253], [7.198, 9.574, 18.619], [9.353, 5.621, 20.753], [2.319, 0.62, 18.6], [2.305, 7.893, 12.202], [9.363, 9.613, 22.33], [9.364, 8.143, 20.945], [0.626, 1.651, 19.041], [8.907, 4.357, 14.015], [7.512, 6.958, 19.128], [0.615, 8.458, 22.766], [4.552, 9.625, 18.488], [2.783, 8.93, 14.201], [8.214, 0.932, 14.939], [7.605, 1.777, 21.228], [5.863, 9.61, 22.329], [7.5, 9.484, 15.098], [4.076, 1.632, 19.158], [5.857, 0.368, 20.747], [7.601, 5.653, 22.706], [7.61, 7.028, 21.233], [4.107, 0.401, 22.702], [2.351, 2.889, 20.949], [9.358, 0.368, 20.742], [2.346, 5.617, 20.751], [3.968, 7.193, 14.682], [7.52, 1.553, 13.173], [10.371, 6.265, 16.458], [4.109, 6.938, 19.189], [0.604, 5.65, 22.711], [2.361, 9.61, 22.334], [7.67, 1.685, 19.08], [9.352, 2.895, 20.94], [2.801, 4.665, 15.226], [8.702, 7.997, 14.034], [9.28, 2.645, 17.964], [4.38, 9.78, 15.226], [0.986, 4.265, 17.86], [5.922, 1.528, 10.963], [4.12, 3.646, 13.532], [8.165, 2.678, 15.928], [8.394, 4.717, 17.463], [4.191, 1.873, 14.596], [0.828, 4.568, 15.702]]}, "structure_after_r2SCAN": {"cell_angstrom": [10.5, 10.5, 28.0], "elements": "Si O Si O O O O O O Si O O Si O O O Si O O O Si O O O Si O O O O O Si O Si Si Si Si Si Si O O O O O Si Si O O O Si O O Si O Si Si O O Si O Si O O O O Si O O O O O Si O O O O Hf O O O O Hf O O Hf O Hf Hf O O O O O Hf O Hf O Hf O Hf Hf Hf O Hf O Hf O Hf O Hf O O Hf O O Hf O Hf O O O O O O Hf Hf Hf Hf O O O O Hf O O O O O O O O O Hf O O O Po Y O O O Y O O O Po", "tags": "11010110011110111000000011111010111100011100100100101001100110111001000112222112122212121111211211121212221122211211221112111221122222221111221211111111111", "positions_angstrom": [[4.336, 0.956, 15.667], [5.638, 4.75, 15.21], [9.562, 9.841, 6.521], [6.238, 4.636, 10.003], [8.583, 8.67, 5.913], [0.022, 4.14, 11.722], [0.368, 1.562, 11.82], [3.155, 3.699, 8.076], [9.185, 4.072, 5.816], [5.272, 5.801, 10.532], [0.611, 5.8, 13.752], [9.888, 0.443, 14.05], [7.071, 8.297, 9.715], [2.905, 9.26, 7.809], [1.703, 9.578, 10.113], [6.039, 3.7, 12.51], [3.155, 9.531, 9.372], [1.441, 1.63, 7.512], [7.373, 2.01, 5.996], [2.531, 6.176, 7.526], [7.741, 3.559, 6.447], [5.068, 5.57, 7.806], [2.299, 7.861, 5.586], [6.284, 1.317, 8.267], [0.456, 0.325, 12.837], [1.304, 2.929, 9.797], [8.507, 8.079, 10.404], [4.604, 6.318, 11.977], [8.035, 3.058, 10.799], [8.574, 0.166, 7.538], [5.706, 0.654, 9.661], [7.752, 3.458, 8.103], [1.067, 8.51, 11.152], [7.746, 4.136, 9.618], [6.899, 2.496, 11.902], [9.954, 5.078, 12.881], [7.122, 0.737, 7.011], [2.515, 6.272, 5.909], [0.587, 4.054, 7.532], [5.764, 1.117, 16.464], [2.986, 0.952, 16.59], [3.773, 5.52, 9.913], [2.121, 0.061, 5.608], [1.067, 1.28, 5.943], [3.945, 7.818, 11.723], [4.037, 5.784, 5.432], [10.129, 0.573, 5.609], [0.053, 9.353, 12.106], [3.575, 5.255, 8.36], [0.416, 9.106, 7.033], [3.87, 8.292, 10.164], [7.108, 8.424, 6.612], [7.702, 6.725, 15.103], [5.492, 5.781, 6.246], [1.964, 9.177, 6.483], [4.107, 0.327, 9.512], [6.484, 9.757, 9.934], [1.657, 3.068, 8.248], [7.347, 8.009, 8.172], [1.12, 2.958, 11.41], [6.108, 7.133, 10.219], [6.373, 9.893, 6.453], [0.376, 7.213, 10.451], [2.456, 3.253, 12.2], [9.317, 6.701, 10.578], [0.985, 2.749, 5.234], [1.237, 5.369, 5.36], [8.779, 5.447, 9.686], [6.233, 7.219, 5.98], [6.572, 4.59, 5.92], [0.334, 4.105, 5.931], [9.129, 6.311, 12.162], [4.573, 8.874, 12.748], [2.366, 8.208, 20.801], [0.603, 3.275, 22.616], [4.115, 7.094, 21.088], [5.86, 5.688, 20.602], [9.42, 8.28, 17.565], [2.505, 6.776, 16.998], [7.619, 0.468, 22.553], [5.709, 8.083, 18.448], [4.111, 3.279, 22.614], [0.609, 0.466, 22.559], [4.109, 1.844, 21.09], [1.014, 9.677, 18.254], [0.615, 7.092, 21.094], [7.597, 4.65, 15.419], [7.607, 3.277, 22.612], [5.599, 7.458, 16.541], [3.934, 4.65, 17.691], [1.978, 0.107, 13.3], [7.055, 8.109, 12.988], [9.357, 4.427, 22.189], [9.228, 0.677, 16.898], [5.841, 0.783, 18.455], [2.353, 0.431, 20.604], [9.183, 10.082, 18.485], [0.66, 6.836, 18.95], [5.722, 8.32, 14.568], [2.357, 4.426, 22.189], [0.96, 8.06, 17.077], [5.859, 2.959, 20.794], [2.441, 5.487, 18.571], [4.107, 5.718, 22.556], [0.605, 1.841, 21.087], [4.121, 8.527, 22.616], [9.23, 6.356, 18.3], [1.259, 8.71, 15.26], [5.86, 4.428, 22.183], [7.614, 8.527, 22.614], [5.865, 8.211, 20.793], [4.245, 5.87, 16.167], [7.214, 9.655, 18.492], [9.358, 5.687, 20.608], [2.337, 0.715, 18.458], [2.301, 7.938, 12.16], [9.368, 9.68, 22.185], [9.368, 8.209, 20.801], [0.639, 1.742, 18.897], [8.94, 4.407, 13.934], [7.515, 7.033, 18.979], [0.62, 8.524, 22.622], [4.567, 9.706, 18.336], [2.784, 9.013, 14.118], [8.196, 0.988, 14.909], [7.61, 1.843, 21.083], [5.868, 9.676, 22.184], [7.509, 9.528, 15.089], [4.089, 1.712, 19.009], [5.862, 0.434, 20.602], [7.606, 5.72, 22.561], [7.615, 7.094, 21.088], [4.112, 0.468, 22.558], [2.356, 2.955, 20.804], [9.363, 0.434, 20.598], [2.351, 5.683, 20.606], [3.957, 7.284, 14.59], [7.511, 1.607, 13.134], [10.382, 6.374, 16.314], [4.121, 7.004, 19.032], [0.609, 5.716, 22.566], [2.366, 9.677, 22.19], [7.683, 1.752, 18.942], [9.357, 2.962, 20.796], [2.789, 4.784, 15.109], [8.716, 8.088, 14.051], [9.302, 2.746, 17.863], [4.406, 9.869, 15.098], [0.928, 4.343, 17.729], [5.923, 1.582, 10.938], [4.112, 3.756, 13.454], [8.171, 2.752, 15.845], [8.413, 4.802, 17.323], [4.258, 1.954, 14.455], [0.826, 4.695, 15.566]]}, "run_times": ["melt and quench of 2 cells with the learned potential PET-MAD, 64 runs (155 atoms): 2,011 to 4,575 s each on 4 vCPUs (AMD EPYC, Intel Xeon).", "r²SCAN relaxation, 128 runs (155 atoms): 317 to 1,698 s each on 16 vCPUs (AMD EPYC, Intel Xeon).", "HSE06 single point, 4 runs (155 atoms): 602 to 861 s each on 16 vCPUs (AMD EPYC)."]}